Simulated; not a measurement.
{"formula": "Cs3AuS2", "space_group": "R-3c", "property": "band gap under pressure", "method": {"name": "r²SCAN+rVV10, from cells of slightly less and more volume with the shape and atoms relaxed, at 0 K", "program": "dft", "known_error": "In our tests of r²SCAN on nine mostly stiff crystals without moments, the gap's dE/d ln V was on average 1.0 eV from the measured one and its dE/dP 7 meV per GPa, though a soft crystal's error per GPa can be many times that."}, "notes": ["The slopes leave out spin–orbit coupling, which can change them.", "The remaining notes are on the crystal's structure and ground state.", "The gap in r²SCAN+rVV10 is typically 20 to 30% too narrow, by our tests."], "values": {"gap_slope_with_pressure_meV_per_GPa": 135, "gap_slope_with_log_volume_eV": -2.63, "least_direct_gap_slope_with_log_volume_eV": -2.63, "hydrostatic_bulk_modulus_GPa": 19.4}, "structure": {"cell": {"a": 9.405, "c": 18.465}, "sites": [["Cs", "18e", 0.2822, 0, 0.25], ["Au", "6b", 0, 0, 0], ["S", "12c", 0, 0, 0.1254]], "relaxed_in": "r²SCAN+rVV10", "starting_structure": "a calculated one, made by putting other elements into a structure from the Materials Project or the Crystallography Open Database and relaxing it with the learned potential PET-OMat"}, "ground_state": {"method": "r²SCAN+rVV10", "program": "dft", "energy_above_hull_meV_per_atom": 0, "band_gap_eV": 2.53, "band_gap_with_spin_orbit_eV": 2.45, "magnetic_order": "none"}, "notes_on_the_results": {"notes": ["With 2% less and more volume (steps of 0.02 in ln V), and the shape and atoms relaxed, the pressure changes by +0.41 and −0.37 GPa, which is a bulk modulus of 19.4 GPa. Each 1% of volume changes a by 0.37% and c by 0.25%.", "The r²SCAN+rVV10 gap changes by +52 meV when squeezed and by −53 meV when stretched, so dE/d ln V is −2.63 eV and dE/dP is 135.2 meV per GPa.", "The gap stays direct, so the least direct gap has nearly the same slope."]}, "run_times": {"this_property": ["r²SCAN+rVV10 relaxation in a fixed cell, 5 runs (12 atoms, 80 k-points): from 8 s (1 step) to 17 s (4 steps) on 16 vCPUs (Intel Xeon), summing to 65 s.", "r²SCAN+rVV10 single point with band energies, 3 runs (12 atoms, 3×3×3 k-mesh, bands at 24 k-points): 7 to 13 s each on 16 vCPUs (Intel Xeon), summing to 29 s.", "Together these used 25 vCPU-minutes."]}}